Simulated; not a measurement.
{"formula": "Ta5NbMn4", "space_group": "P4/mmm", "property": "relaxed structure and formation energy", "method": {"name": "r²SCAN", "program": "our DFT code", "known_error": "On alloys and other crystals with few anions or none in our tests, it missed measured formation enthalpies by 0.05 eV per atom and volumes by 1.5% on average. Its competing phases and elements may have used any of our builds. Put on one zero, their energies agreed within 0.13 meV per atom in nine of ten, but about one magnetic run in fifty ended in another state."}, "notes": ["A learned potential took the relaxation's first steps, and DFT finished it. No distortion of lower symmetry was looked for, except any that an order of spins or orbitals brings, so the crystal may be unstable against one.", "The values with spin–orbit coupling rest on a further run, with no atom moved. All the others leave it out. In our tests on six compounds, our DFT code and VASP differed by 0.01 eV per atom on average in the coupling's effect on the formation energy.", "The hull is built from a list of measured and predicted phases of these elements, in the same method. Most of those were relaxed by a learned potential and then loosely by DFT, which in a few left the potential's cell as it was.", "In our tests the cohesive energies of 22 transition metals missed by 0.4 eV per atom on average, and a compound carries its elements' errors in proportion.", "The states at the Fermi level are averaged over about 0.1 eV.", "A label such as Ta1 counts that element's sites, in the structure's order.", "The formation energy is relative to bcc Ta, bcc Nb and antiferromagnetic δ-Mn (lower in r²SCAN than its usual form).", "Our list of phases has no other structure of this formula, so none was compared."], "values": {"formation_energy_eV_per_atom": -0.072, "energy_above_hull_meV_per_atom": 35, "cohesive_energy_eV_per_atom": 5.98, "band_gap_eV": 0.0, "states_at_fermi_level_per_eV_per_atom": 0.39, "unenhanced_sommerfeld_coefficient_mJ_per_K2_per_mol_of_atoms": 0.92, "density_g_per_cm3": 13.53, "volume_Å3_per_atom": 14.94, "magnetic_order": "none", "formation_energy_with_spin_orbit_eV_per_atom": -0.084, "band_gap_with_spin_orbit_eV": 0.0, "states_at_fermi_level_with_spin_orbit_per_eV_per_atom": 0.39, "dimensions_of_bonding": 3, "is_polar": false, "nearest_neighbours_Å": {"Ta–Mn": 2.64, "Ta–Nb": 2.86}, "neighbours": {"Ta1": "8 Mn at 2.65 Å and 6 Ta (2 at 3.03 and 4 at 3.07 Å)", "Ta2": "8 Mn (4 at 2.64 and 4 at 2.66 Å) and 6 Ta (2 at 3.03 and 4 at 3.07 Å)", "Ta3": "4 Mn at 2.64 Å, 4 Nb at 2.86 Å and 5 Ta (1 at 3.03 and 4 at 3.07 Å)", "Nb": "8 Ta at 2.86 Å and 4 Nb at 3.07 Å", "Mn1": "8 Ta (4 at 2.64 and 4 at 2.65 Å) and 6 Mn (2 at 3.04 and 4 at 3.07 Å)", "Mn2": "8 Ta (4 at 2.64 and 4 at 2.66 Å) and 5 Mn (1 at 3.04 and 4 at 3.07 Å)"}, "shortest_distances_of_other_pairs_Å": {"Nb–Mn": 3.36}, "lowest_mixture_of_other_formulas": [{"formula": "TaMn", "space_group": "Pm-3m", "share_of_atoms": 0.8, "formation_energy_eV_per_atom": -0.131, "structure_is_by_analogy": true}, {"formula": "Ta2Nb3", "space_group": "C2/m", "share_of_atoms": 0.167, "formation_energy_eV_per_atom": -0.005, "structure_is_by_analogy": true}, {"formula": "Ta", "space_group": "P-42_1m", "share_of_atoms": 0.033, "formation_energy_eV_per_atom": -0.01, "lies_below_the_elements_reference": true, "structure_is_from": "the Materials Project"}], "energy_above_that_mixture_meV_per_atom": 35}, "structure": {"cell": {"a": 3.07, "c": 15.849}, "sites": [["Ta", "1a", 0, 0, 0], ["Ta", "2g", 0, 0, 0.1909], ["Ta", "2g", 0, 0, 0.3821], ["Nb", "1d", 0.5, 0.5, 0.5], ["Mn", "2h", 0.5, 0.5, 0.0959], ["Mn", "2h", 0.5, 0.5, 0.2877]], "relaxed_in": "r²SCAN", "before_relaxation": {"source": "a calculated one from the Alexandria database", "space_group": "P4/mmm", "cell": {"a": 3.086, "c": 15.952}, "sites": [["Ta", "1a", 0, 0, 0], ["Ta", "2g", 0, 0, 0.1908], ["Ta", "2g", 0, 0, 0.3822], ["Nb", "1d", 0.5, 0.5, 0.5], ["Mn", "2h", 0.5, 0.5, 0.0959], ["Mn", "2h", 0.5, 0.5, 0.2878]]}}, "notes_on_the_results": {"notes": ["No lower state came from starting with parallel or opposed spins."]}, "run_times": {"relaxation_and_ground_state": ["The learned potential PET-OMat, first guess at the structure, which DFT may not use (10 atoms): 11 s on 4 vCPUs (AMD EPYC).", "Our DFT code, r²SCAN single point, 15 runs (10 atoms): from 11 s (64 k-points, spin-polarised) to 43 s (256 k-points, spin-polarised, light settings) on 4 vCPUs, summing to 6.0 min.", "Our DFT code, r²SCAN single point, 13 runs (20 atoms, 128 k-points, spin-polarised, light settings): 9 to 22 s each on 16 vCPUs (AMD EPYC), summing to 3.5 min.", "Our DFT code, r²SCAN relaxation, 6 runs (10 atoms): from 8 s (288 k-points, 4 steps) to 39 s (256 k-points, spin-polarised, 8 steps) on 16 vCPUs (AMD EPYC), summing to 2.4 min.", "Our DFT code, r²SCAN single point (10 atoms, 256 k-points, spin-polarised, light settings): 49 s on 4 vCPUs (AMD EPYC).", "Our DFT code, r²SCAN single point with band energies (10 atoms, 324 k-points, bands at 162 k-points): 9 s on 16 vCPUs (AMD EPYC).", "Our DFT code, r²SCAN single point with density of states (10 atoms, 162 k-points, 1,296-point k-mesh for the density of states): 26 s on 4 vCPUs (AMD EPYC).", "Our DFT code, r²SCAN+SOC single point with density of states (10 atoms, 162 k-points, 1,296-point k-mesh for the density of states): 29 s on 16 vCPUs (AMD EPYC).", "Together these used 2.2 vCPU-hours."]}}